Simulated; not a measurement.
{"formula": "KGeH3", "space_group": "P2_1/m", "property": "point defect", "of": {"defect": "Ga on Ge's site"}, "method": {"name": "r²SCAN supercell at one k-point, searched from several starting structures in PBEsol, corrected for its size, and set against HSE06's band edges", "program": "VASP 6.6.1, with our DFT code for the band edges and the permittivity, and pydefect 0.10.1 for the correction"}, "notes": ["Charges from +1 to −1 were calculated, in a supercell of 60 atoms whose images lie 10.7 Å apart. There, at one mean-value k-point, away from Γ, VASP relaxed nine defect structures with PBEsol, and then, with r²SCAN, the best at each charge that the defect held. A relaxation stops, often at its first step in the second functional, once it is predicted to gain under 4 meV more in the first or 8 meV in the second, and that gain is counted. One that runs out of steps may have up to 50 meV left. The size correction (after Kumagai and Oba) uses a static permittivity of 5.8 to 7.5 by axis.", "The remaining notes are on the crystal's structure and ground state.", "The gap in r²SCAN is typically 20 to 30% too narrow, by our tests."], "caution": "Some of these results are doubtful; see the notes after them.", "values": {"host_band_gap_eV": 3.11, "stable_charges": [1, -1], "further_charges_may_be_stable": true, "transition_levels": [{"charges": "+1/-1", "above_valence_band_eV": 1.93, "below_conduction_band_eV": 1.18}], "formation_energy_with_fermi_level_at_valence_band_top_eV": {"+1": -0.86, "0": 1.15, "-1": 3.0}, "formation_energy_with_fermi_level_in_mid_gap_eV": 0.7, "growth_for_these_energies": {"chemical_potentials_from_elements_at_0_K_eV": {"Ga": -0.65, "Ge": -0.13}, "in_equilibrium_with": ["solid KGaH₄ from the Materials Project", "solid KGeH (structure by analogy)"]}, "capture_of_a_carrier": {"charge_before": -1, "captures": "hole", "zero_phonon_line_eV": 1.85, "relaxation_energy_eV": 0.88, "mean_phonon_energy_meV": 97, "huang_rhys_factor": null, "classical_barrier_to_nonradiative_capture_eV": 0.27, "emission_peak_if_radiative_eV": 0.97, "emission_width_at_300_K_eV": 0.71}}, "structure": {"cell": {"a": 4.789, "b": 5.369, "c": 6.956, "beta": 110.13}, "sites": [["K", "2e", 0.1412, 0.25, 0.2529], ["Ge", "2e", 0.3817, 0.25, 0.8195], ["H", "2e", 0.7221, 0.25, 0.8363], ["H", "4f", 0.3018, 0.0346, 0.649]], "relaxed_in": "r²SCAN", "starting_structure": "a calculated one, made by putting other elements into a structure from the Materials Project or the Crystallography Open Database and relaxing it with the learned potential PET-OMat"}, "ground_state": {"method": "r²SCAN", "program": "our DFT code", "energy_above_hull_meV_per_atom": 0, "magnetic_order": "none"}, "notes_on_the_results": {"notes": ["Aligned by the mean electrostatic potential, HSE06's valence-band top lies 0.22 eV below r²SCAN's, and its conduction-band bottom 0.28 eV above r²SCAN's, whose gap is 2.61 eV with the supercell's settings. Unless it is said below, a deep level stays put while those edges move, so its depth changes by that edge's shift.", "The level (+1/−1) takes more than one electron at once, but there the charge 0 lies 0.08 eV higher, so near that a negative U isn't shown.", "At a charge of −1, it has 3 H at 1.71 Å, where Ge had 3 H at 1.60 Å. At a charge of +1, it has 3 H at 1.58 Å, where Ge had 3 H at 1.60 Å, and lies 0.6 Å off the site, and 2 H atoms have moved 1.7 to 1.8 Å off their sites.", "By these energies the crystal can't form from H₂ at 1000 K and 1 bar (−0.71 eV for H), so the growth that needs the least of that gas is taken, whether or not it is the best.", "At a charge of −1 the defect can capture a hole from the valence-band top, which frees 1.85 eV. The atoms then move, by 3.8 amu^½ Å in mass-weighted distance, and give 0.88 eV to phonons, so the emission peaks at 0.97 eV. Of that relaxation, 0.29 eV is the correction for the cell's size, mostly for the ions' polarisation beyond it. The motion and its forces are only those within the cell. By the forces that set off that motion, the phonons' mean energy is 97 meV, and so the Huang–Rhys factor is 9.1. That makes the band 0.69 eV wide at half its height in the cold, and 0.71 eV at 300 K. The two states' parabolas cross 0.27 eV up, which is the classical barrier to capture without light. Any error in HSE06's gap passes into these energies. This capture is at the level (0/−1), 1.85 eV above the valence-band top and 1.26 eV below the conduction-band bottom. That isn't among the levels above, since the state at a charge of 0 misses being stable by 0.08 eV where it comes nearest. In that state, with one unpaired electron and 65% of the atoms' spin on one Ga, it has 3 H at 1.61 Å, where Ge had 3 H at 1.60 Å, and lies 0.3 Å off the site. Stiff modes rule the phonons' mean energy, and far softer ones the atoms' motion, so that Huang–Rhys factor can't be trusted. The hole is taken from its band's edge, though by this method it first traps itself in this crystal, by 0.57 eV, which would lower the zero-phonon line by as much. In our tests in GaN, this method's emission peaks were 0.15 to 0.9 eV too low.", "At a charge of −1 at least one starting structure didn't settle, or rearranged the whole cell, and is left out.", "With the Fermi level less than 0.86 eV above the valence-band top, or less than 0.11 eV below the conduction-band bottom, its energy is below zero, so it would form until it had pushed the Fermi level back.", "Only the nearest neighbours are listed, so longer bonds may be left out. HSE06 often makes so wide a gap too narrow, by a few tenths of an eV or, in the widest, by over 2 eV, so levels may lie further from one edge or both than is given, and one just inside the true gap may be missed. The edges' error also passes into the formation energies of charged states, and of those with a shallow or localised carrier.", "Another form of this crystal is 3 meV per atom lower, so this one may be unstable to a distortion that this supercell can't hold."], "on_the_method": {"known_error": "Twenty donors' levels were 0.15 eV from measured ones on average, but the seven deeper than 0.1 eV were 0.4 off and the worst 1.4; formation energies were 0.5 eV off for Schottky and Frenkel pairs, nearly all in halides, and a like calculation of neutral oxygen vacancies was 0.8 eV off."}}, "run_times": {"this_property": ["Our DFT code, r²SCAN single point, 2 runs (10 atoms): 7 s (60 k-points) and 13 s (216 k-points) on 4 vCPUs (Intel Xeon).", "Our DFT code, HSE06 single point (10 atoms, 60 k-points): 35 s on 16 vCPUs (Intel Xeon).", "Our DFT code, r²SCAN single point with band energies (10 atoms, 126 k-points, bands at 4 k-points): 11 s on 4 vCPUs (Intel Xeon).", "Our DFT code, r²SCAN DFPT Γ-point phonons, permittivity and Born charges with their ground state (10 atoms, 90 k-points, further k-points of its own for the field's response): 31 s on 16 vCPUs (Intel Xeon).", "pydefect, finite-size charge corrections, 9 runs: 2 s each on 4 vCPUs (Intel Xeon), summing to 18 s.", "Its runs, timed or not, include those on the perfect crystal, and any on an element, but not those behind its hull of competing phases."]}}